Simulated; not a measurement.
{"step": "W(N(CH3)2)2* → W(CH3NCH2)(N(CH3)2)* + H*", "face": "tetragonal WSi₂(112)", "about": "Part of a network of reactions for the thermal atomic layer deposition of WSi2 on itself. The slab was cut from the crystal at rev-vdW-DF2's lattice (a = 3.226, c = 7.858 Å), and is 8.4 Å thick, with its lowest 57% of atoms held and Si outermost. In rev-vdW-DF2 it had the lowest surface energy of 19 endings of 9 low-index faces that aren't polar, each in its smallest cell, at chemical potentials midway between those of the film's equilibria with its two neighbouring solids. In rev-vdW-DF2's tests of this slab with Cl, CO and an adatom, a finer k-mesh than the energies' moved an energy of adsorption by up to 0.005 eV (0.3%), a wider cell (where the site was the same) by 0.04 eV (2.4%), and more held layers by 0.09 eV (5.5%), where the percentages are of those energies' mean size. Its outer atoms shift off their symmetric places, in patterns that lie within 0.02 eV a cell of one another. The film is taken to be this form of the crystal, though it may grow in another, or be amorphous.", "method": "Plane-wave PAW DFT in our DFT code. rev-vdW-DF2 made the structures and vibrations, from starts that learned potentials proposed, and r²SCAN+rVV10, optB88-vdW and RPBE are single points on those structures. optB88-vdW is close kin to rev-vdW-DF2, so their agreement shows little, and RPBE has no dispersion, so it binds large fragments too weakly. A star marks what is adsorbed. Each fragment is alone in its cell on a clean face, where a film that grows is crowded and rough. Energies are electronic, with no zero-point energy unless they say so. The slab is W24Si60, with its lowest 48 atoms held, in a cell of 1.24 nm² by 25 Å, with a dipole correction. Its k-mesh is 2×2 shifted for structures and 3×3 for energies, which are extrapolated from a Gaussian smearing of 0.2 eV. Each energy had a search for lower electronic states. rev-vdW-DF2's also tested for a magnet, and the other methods have spin only where it found one. Wavenumbers are with the slab held still, so by the reduced mass the stretch of a bond to one of its atoms is too low, by up to about half where that atom is much the lighter. Reactants and products are each at their lowest found, and apart, from runs that aren't among those timed here. Atoms count as bonded within 1.22 times the sum of their covalent radii plus 0.1 Å, and hollows of different stacking aren't told apart.", "search": "The learned potential PET-MAD began 18 scans and 40 guesses with the bonds half made, and refined the lowest, which it also tried at 24 other places. Another learned potential climbed from 32 copies of the lowest tops. DFT tried 3 of the lowest paths, and a lower one may exist. Moves between sites and conformers are taken to be faster than the step. One calculator jumped between all these structures, which is the likely cause of any warning on its trajectory's energy.", "known_errors": ["Against 15 barriers of small molecules on Ru, Rh, Ir and NiAl, derived from measurements (three are those of functionals that match molecular beams, one of them RPBE), the mean absolute error was 0.41 eV (46% of the mean size) in rev-vdW-DF2, 0.50 (55%) in r²SCAN+rVV10, 0.35 (39%) in optB88-vdW and 0.16 (18%) in RPBE. On average rev-vdW-DF2 put the 7 from the gas 0.56 eV (77%) too low, the 5 splittings on the surface 0.29 eV (31%) too low and the 3 recombinations 0.28 eV (22%) too high. In rev-vdW-DF2, 29 differences between them of over 0.2 eV (0.87 on average) were 58% off, and 86% had the right sign. So rev-vdW-DF2 missed our pass mark (0.2 eV and 25%, with differences under 50% off and 85% right in sign). RPBE met it. Trends between faces are barely tested. No measured case had a halogen, a precursor or a large ligand, or was on Mo or a silicide.", "In all 26 whole reactions that were checked against tabulated enthalpies (of metal halides, carbonyls and RuO₄), all four methods put the way from the gaseous precursor to the film too far uphill, by a mean 1.6 to 1.9 eV a molecule (47% to 57% of the mean size). Their spread doesn't show this error, and how it's shared among the steps is unknown.", "A random 162 steps were searched again on PET-MAD alone, about three times as hard and from another seed. In rev-vdW-DF2 its top was over 0.1 eV lower (about 14% of a typical barrier) in 24, and that much higher in 11. Only 10 of the lower ones were converged saddles that lead to the products, and those were at most 0.5 eV lower.", "As a test of the program alone, VASP made r²SCAN+rVV10 single points on the same structures for 1099 steps of smaller fragments without spin. Its barriers differed from our DFT code's by a mean 0.004 eV (0.6% of their mean size), and by at most 0.03."], "outcome": "The top is a saddle that was converged on DFT's forces, with a negative curvature along its mode. DFT relaxations from its two sides gave the structures before and after it. Those could stop at 0.05 eV/Å, so either may be a shelf and no true minimum.", "top_above_the_reactants_eV": {"rev-vdW-DF2": 0.86, "r²SCAN+rVV10": 0.97, "optB88-vdW": 0.87, "RPBE": 0.78, "range": "0.19 eV, 22% of their mean size (0.11 eV without RPBE)"}, "reaction_energy_eV": {"rev-vdW-DF2": -0.29, "r²SCAN+rVV10": -0.35, "optB88-vdW": -0.3, "RPBE": -0.38, "range": "0.09 eV, 27% of their mean size (0.06 eV without RPBE)", "signs": "agree"}, "rates": {"about": "By transition-state theory, at kT/h over the highest in free energy of the top and the two sides, with no tunnelling, diffusion or count of equivalent paths. Where two fragments meet, a constant is per site, and is to be multiplied by both coverages. The adsorbate's atoms vibrate harmonically on a rigid slab, with imaginary modes and those under 50 cm⁻¹ raised to that, which understates the entropy of what is loosely bound.", "°C": [200, 300, 400], "forward": {"rev-vdW-DF2_zero_point_change_to_the_top_eV": -0.18, "rev-vdW-DF2_prefactor_over_the_top_at_300_°C_per_s": "1.7e+13", "log10_rate_constant_per_s": {"rev-vdW-DF2": [5.9, 7.3, 8.2], "r²SCAN+rVV10": [4.8, 6.4, 7.4], "optB88-vdW": [5.8, 7.2, 8.1], "RPBE": [6.8, 8.0, 8.9], "range": [2.0, 1.6, 1.5], "range_without_RPBE": [1.1, 0.9, 0.8]}}, "backward": {"rev-vdW-DF2_zero_point_change_to_the_top_eV": -0.04, "rev-vdW-DF2_prefactor_over_the_top_at_300_°C_per_s": "1.3e+13", "log10_rate_constant_per_s": {"rev-vdW-DF2": [1.2, 3.3, 4.8], "r²SCAN+rVV10": [-0.6, 1.9, 3.6], "optB88-vdW": [0.9, 3.1, 4.6], "RPBE": [1.2, 3.3, 4.8], "range": [1.8, 1.4, 1.2], "range_without_RPBE": [1.8, 1.4, 1.2]}}}, "in_rev-vdW-DF2": {"apart": {"W(N(CH3)2)2*": "W to 5 Si and 2 W; N to 1 Si (×2)", "W(CH3NCH2)(N(CH3)2)*": "W to 5 Si and 2 W; C to 1 Si; N to 1 Si", "H*": "H to 1 Si"}, "along_the_path": {"before": {"eV_against_the_top_on_the_structures_mesh": -0.63, "parting_C7–H9_Å": 1.11, "bonded": "W to 5 Si and 2 W; N to 1 Si"}, "top": {"eV_against_the_top_on_the_structures_mesh": 0.0, "parting_C7–H9_Å": 1.58, "bonded": "W to 5 Si and 2 W; H to 1 Si; N to 1 Si"}, "after": {"eV_against_the_top_on_the_structures_mesh": -0.32, "parting_C7–H9_Å": 2.91, "bonded": "W to 5 Si and 2 W; H to 1 Si; N to 1 Si"}}, "at_the_top": {"bonds_to_the_slab_Å": {"W1–Si(s)": [2.49, 2.51, 2.55, 2.59, 2.61], "W1–W(s)": [3.13, 3.26], "H9–Si(s)": [1.68], "N15–Si(s)": [1.86]}, "own_bonds_Å": {"W1–N6": 2.13, "C2–N6": 1.47, "N6–C7": 1.34, "W1–N15": 2.27, "C11–N15": 1.48, "N15–C16": 1.48}, "bader_charge_e": -0.64, "bader_charges_e": {"W1": 0.62, "C2": 0.31, "N6": -1.14, "C7": 0.47, "C11": 0.3, "N15": -1.35, "C16": 0.3}, "work_function_eV": {"clean": 4.63, "with_it": 3.47}, "d_band_centre_of_the_bonded_atoms_when_clean_eV": -0.31, "largest_move_of_a_slab_atom_Å": 0.34, "wavenumbers_cm-1": "806i 60 94 99 113 125 129 156 161 176 204 226 228 247 275 291 311 417 429 492 531 630 873 897 929 1017 1027 1070 1074 1090 1111 1133 1206 1212 1244 1370 1379 1385 1405 1420 1427 1430 1434 1441 1445 1478 2899 2900 2905 2959 2960 2964 2965 3006 3008 3016 3061", "structure_Å": "W1 0.00 0.00 0.72; C2 1.44 -1.18 3.20; H3 0.52 -1.77 3.19; H4 1.69 -0.95 4.25; H5 2.25 -1.80 2.77; N6 1.28 0.06 2.43; C7 2.24 0.97 2.64; H8 2.86 0.86 3.54; H9 3.45 0.77 1.66; H10 2.06 1.99 2.29; C11 -1.76 1.86 2.65; H12 -1.35 2.66 2.01; H13 -2.76 2.17 3.01; H14 -1.09 1.71 3.51; N15 -1.87 0.61 1.87; C16 -2.47 -0.45 2.69; H17 -2.60 -1.36 2.10; H18 -3.47 -0.13 3.05; H19 -1.83 -0.66 3.56; Si(s) 0.00 -0.08 -1.83; W(s) -0.81 2.35 -1.18; W(s) 2.46 -0.84 -1.24; Si(s) 1.59 1.50 -0.46; Si(s) -1.63 -1.62 -0.51; Si(s) -2.39 0.78 0.08; Si(s) 0.77 -2.28 0.00; Si(s) 4.06 0.79 0.09"}}, "run_times": ["a search for a fragment's poses with the learned potential PET-MAD (103 atoms): 932 s on 16 vCPUs (AMD EPYC).", "a search for a step's saddles with the learned potential PET-MAD (103 atoms): 1,522 s on 16 vCPUs (AMD EPYC).", "rev-vdW-DF2 search for a saddle and its ends in our DFT code, with the learned potential PET-MAD choosing the steps, 2 runs (103 atoms): 674 to 770 s each on 16 vCPUs (AMD EPYC, Intel Xeon).", "rev-vdW-DF2 relaxation of a slab in our DFT code (84 atoms): 26 s on 16 vCPUs (AMD EPYC).", "rev-vdW-DF2 single point on a slab in our DFT code, with a search for lower electronic states, 3 runs (84 to 103 atoms): 16 to 462 s each on 16 vCPUs (AMD EPYC).", "r²SCAN+rVV10 single point on a slab in our DFT code, with a search for lower electronic states, 2 runs (84 to 103 atoms): 82 to 253 s each on 16 vCPUs (AMD EPYC, Intel Xeon).", "optB88-vdW single point on a slab in our DFT code, with a search for lower electronic states, 2 runs (84 to 103 atoms): 29 to 64 s each on 16 vCPUs (AMD EPYC).", "RPBE single point on a slab in our DFT code, with a search for lower electronic states, 2 runs (84 to 103 atoms): 19 to 143 s each on 16 vCPUs (AMD EPYC, Intel Xeon).", "searches for saddles and their ends with a learned potential, and not DFT (103 atoms): 12 s on one shared H100.", "rev-vdW-DF2 force constants of an adsorbate by finite differences in our DFT code, 4 runs (103 atoms): 384 to 679 s each on 16 vCPUs (AMD EPYC, Intel Xeon)."]}